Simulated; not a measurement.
{"formula": "Mg8Pd2Au", "space_group": "C2/m", "property": "optical response and colour of a metal", "method": {"name": "r²SCAN", "program": "dft", "known_error": "In our tests on 21 metals, its reflectance near 633 nm missed the measured one by 4 percentage points in the median, but by 19 to 28 in copper, TiN and AuAl₂, and in an earlier test by 38 in VN."}, "notes": ["The spectrum is that of independent particles, without local fields or spin–orbit coupling. The free electrons' damping isn't calculated, but taken as 0.1 eV. The transitions between bands are smeared by 0.1 eV, and their lifetimes, which would smooth peaks and dips, are left out.", "A reflectance is a flat surface's at normal incidence, and the colour is that of its mirror reflection in daylight. They and ε are means over polarisations. The film is free-standing and has that mean ε, and the sunlight is AM1.5G. The sphere is far smaller than the wavelength, and a value for a range is a mean over photon energy.", "The lowest plasmon is taken as the first energy at which ε₁ rises through zero with an ε₂ under 2, or under 5 if that zero is sharp. The strongest peak of energy loss can lie far higher. Over 8 eV ε₁ often grazes zero, so the plasmon can be many eV wide, and another zero could have counted. Its energy hasn't been tested against measurement."], "values": {"unscreened_plasma_energy_of_free_electrons_eV": 6.26, "least_unscreened_plasma_energy_over_polarisations_eV": 5.52, "polarisation_of_plasmon_and_onset": "in the direction in which the crystal conducts best", "lowest_plasmon_eV": 10.65, "interband_onset_eV": null, "reflectance_percent": {"450 nm": 73, "550 nm": 77, "633 nm": 78, "650 nm": 77}, "permittivity_at_633_nm": {"ε1": -19, "ε2": 14}, "interband_ε2": {"0.5 eV": 105, "0.75 eV": 61, "1 eV": 35, "1.25 eV": 22, "1.5 eV": 18, "2 eV": 13, "3 eV": 6.0, "5 eV": 2.3}, "plasmonic_quality_−ε1/ε2_at_633_nm": 1.3, "colour_CIELAB": {"L*": 90, "a*": -1, "b*": 4, "C*": 4}, "sunlight_absorbed_by_an_opaque_piece_percent": 20, "daylight_through_a_10_nm_film_percent": 29, "width_of_hyperbolic_range_eV": 0.0, "absorption_of_a_small_sphere_in_water_um2_per_um3": {"400 to 700 nm": 19, "700 to 1350 nm": 2.7}, "mean_interband_ε2_from_800_to_2500_nm": 43}, "structure": {"cell": {"a": 15.266, "b": 4.533, "c": 6.488, "beta": 111.31}, "sites": [["Mg", "4i", 0.1062, 0, 0.4478], ["Mg", "4i", 0.1687, 0, 0.9371], ["Mg", "4i", 0.3118, 0, 0.7304], ["Mg", "4i", 0.4754, 0, 0.2352], ["Pd", "4i", 0.316, 0, 0.3218], ["Au", "2a", 0, 0, 0]], "relaxed_in": "r²SCAN", "starting_structure": "a calculated one from the Alexandria database"}, "ground_state": {"method": "r²SCAN", "program": "dft", "energy_above_hull_meV_per_atom": 28, "magnetic_order": "none"}, "notes_on_the_results": {"notes": ["The free electrons' plasma energy is 6.26 eV (6.8 along c, 6.4 along b and 5.5 perpendicular to the bc plane). The plasmon is given for light polarised in the direction in which the crystal conducts best. With the transitions between bands, the lowest plasmon lies at 10.65 eV, where that polarisation's ε₁ rises through zero and ε₂, with the free electrons' part, is 0.97.", "For light polarised in the direction in which the crystal conducts best, the ε₂ of the transitions between bands is already over 1 at 0.3 eV, the lowest energy that is looked at, so no onset is given. A clear window, in which it stays under 1 just above the plasmon, is looked for only where the plasmon lies under 5 eV.", "At 633 nm, depending on the polarisation, the reflectance runs from 74 to 82%, a contrast of 7 points by the unrounded values.", "Between 0.5 and 5 eV, a small sphere of it in water absorbs with its most prominent peak at 4.94 eV, where its cross-section for each volume is 204 μm² per μm³ and ε is −2.9 + 2.2i. The sphere's plasmon needs ε₁ near −3.5 and a small ε₂."]}, "run_times": {"this_property": ["r²SCAN single point with independent-particle optics (11 atoms, 336 k-points, 141 bands, k·p interpolation between the k-points): 53 s on 16 vCPUs (AMD EPYC)."]}}